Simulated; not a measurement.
{"formula": "LiBiBr4", "space_group": "C2/m", "property": "relaxed structure and formation energy", "method": {"name": "r²SCAN+rVV10", "program": "dft", "known_error": "On layered crystals in our tests, it missed measured formation enthalpies by 0.08 eV per atom and volumes by 1.9% on average. Its competing phases and elements may have used any of our builds. Put on one zero, their energies agreed within 0.13 meV per atom in nine of ten, but about one magnetic run in fifty ended in another state."}, "notes": ["A learned potential took the relaxation's first steps, and DFT finished it. No distortion of lower symmetry was looked for, except any that an order of spins or orbitals brings, so the crystal may be unstable against one.", "The values with spin–orbit coupling rest on a further run, with no atom moved. All the others leave it out. In our tests on four compounds of Pb, formation energies lay 0.12 eV per atom below measured enthalpies on average without the coupling, and 0.03 below with it.", "The hull is built from a list of measured and predicted phases of these elements, in the same method. Most of those were relaxed by a learned potential and then loosely by DFT, which in a few left the potential's cell as it was.", "Without spin–orbit coupling, which lowers free atoms of Tl, Pb, Bi and Po, the cohesive energy is too high.", "A label such as Br1 counts that element's sites, in the structure's order.", "The formation energy is relative to bcc Li, rhombohedral Bi and solid Br₂.", "Our list of phases has no other structure of this formula, so none was compared.", "Without spin–orbit coupling, the gap in r²SCAN+rVV10 of a compound of Pb, Bi or Po can be far wider than the real one, as it is in PbTe and Bi₂Te₃.", "With spin–orbit coupling a gap in r²SCAN+rVV10 is usually too narrow, so it needn't be nearer the real one than the gap without."], "structure": {"cell": {"a": 14.444, "b": 4.063, "c": 6.964, "beta": 118.73}, "sites": [["Li", "2a", 0, 0, 0], ["Bi", "2d", 0, 0.5, 0.5], ["Br", "4i", 0.1321, 0, 0.8047], ["Br", "4i", 0.3809, 0, 0.7241]], "relaxed_in": "r²SCAN+rVV10", "before_relaxation": {"source": "a calculated one from the Alexandria database", "space_group": "C2/m", "cell": {"a": 15.987, "b": 4.135, "c": 7.106, "beta": 115.61}, "sites": [["Li", "2a", 0, 0, 0], ["Bi", "2d", 0, 0.5, 0.5], ["Br", "4i", 0.117, 0, 0.782], ["Br", "4i", 0.3964, 0, 0.7399]]}}, "values": {"formation_energy_eV_per_atom": -1.105, "energy_above_hull_meV_per_atom": 17, "cohesive_energy_eV_per_atom": 2.79, "band_gap_eV": 2.59, "gap_is_direct": false, "least_direct_gap_eV": 2.74, "density_g_per_cm3": 4.96, "volume_Å3_per_atom": 29.87, "magnetic_order": "none", "formation_energy_with_spin_orbit_eV_per_atom": -1.042, "band_gap_with_spin_orbit_eV": 1.89, "least_direct_gap_with_spin_orbit_eV": 2.03, "dimensions_of_bonding": 2, "is_polar": false, "nearest_neighbours_Å": {"Li–Br": 2.76, "Bi–Br": 2.82}, "neighbours": {"Li": "6 Br (4 at 2.76 and 2 at 2.83 Å) [LiBr₆ octahedron, angles 85 to 95°]", "Bi": "6 Br (2 at 2.82 and 4 at 2.89 Å) [BiBr₆ octahedron]", "Br1": "1 Li at 2.83 Å and 2 Bi at 2.89 Å", "Br2": "2 Li at 2.76 Å and 1 Bi at 2.82 Å"}, "lowest_mixture_of_other_formulas": [{"formula": "BiBr3", "space_group": "C2/m", "share_of_atoms": 0.667, "formation_energy_eV_per_atom": -0.814, "structure_is_from": "the Materials Project"}, {"formula": "LiBr", "space_group": "Fm-3m", "share_of_atoms": 0.333, "formation_energy_eV_per_atom": -1.736, "structure_is_from": "the Materials Project"}], "energy_above_that_mixture_meV_per_atom": 17}, "notes_on_the_results": {"notes": ["Through its 6 Br, Li shares edges with 2 Li and 4 Bi. Through its 6 Br, Bi shares edges with 4 Li and 2 Bi.", "The strongest bonds, judged by their lengths, form layers, and the shortest contact between those is Br–Br at 3.77 Å.", "No moments survive from a start with parallel spins.", "The band gap is indirect, from the zone-boundary point k = (0, 0, 0.5) to the zone-boundary point k = (1, 0, 0). The least direct gap lies at the zone-boundary point k = (0, 0, 0.5). Here k is in the reciprocal axes of the conventional cell."]}, "run_times": {"relaxation_and_ground_state": ["The learned potential PET-MAD, first guess at the structure, which DFT may not use (6 atoms): 14 s on 4 vCPUs (AMD EPYC).", "r²SCAN+rVV10 single point, 2 runs (6 atoms): 6 s (45 k-points) and 13 s (48 k-points, spin-polarised) on 4 vCPUs (Intel Xeon).", "r²SCAN+rVV10 relaxation, 2 runs (6 atoms, 48 k-points): 9 s (2 steps) and 38 s (8 steps) on 4 vCPUs (Intel Xeon).", "r²SCAN+rVV10 relaxation (6 atoms, 243 k-points, 2 steps): 8 s on 16 vCPUs (Intel Xeon).", "r²SCAN+rVV10 single point with band energies, 2 runs (6 atoms, 48 k-points): 7 s (bands at 26 k-points) and 17 s (bands at 106 k-points) on 4 vCPUs (Intel Xeon).", "r²SCAN+rVV10+SOC single point with band energies, 2 runs (6 atoms, 45 k-points): 4 s (with a search for the band edges over many further k-points) and 10 s (bands at 10 k-points) on 16 vCPUs.", "Together these used 13 vCPU-minutes."]}}